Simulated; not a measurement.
{"formula": "MgGa2O4", "space_group": "Cm", "property": "refractive index and optical absorption", "method": {"name": "r²SCAN by independent particles, moved to HSE06's gap, without excitons, local fields, phonons or spin–orbit coupling", "program": "dft", "known_error": "In our tests on 54 crystals with direct gaps over 1.2 eV, it missed the refractive index measured below the gap by 3% on average, while Abbe numbers were about a quarter too high, and absorption near the edge was often only half the measured."}, "notes": ["The remaining notes are on the crystal's structure and ground state.", "The gap in r²SCAN is typically 20 to 30% too narrow, by our tests."], "caution": "The crystal's structure or ground state is in some doubt; see the notes after the results.", "structure": {"cell": {"a": 10.126, "b": 5.892, "c": 19.389, "beta": 99.95}, "sites": [["Mg", "2a", 0, 0, 0], ["Mg", "2a", 0.0271, 0, 0.5907], ["Mg", "2a", 0.1508, 0, 0.4664], ["Mg", "2a", 0.2497, 0, 0.7463], ["Mg", "2a", 0.2758, 0, 0.3418], ["Mg", "2a", 0.4001, 0, 0.2169], ["Mg", "2a", 0.5268, 0, 0.0931], ["Mg", "2a", 0.7783, 0, 0.8422], ["Ga", "2a", 0.0495, 0, 0.1835], ["Ga", "2a", 0.3009, 0, 0.9371], ["Ga", "2a", 0.5017, 0, 0.4983], ["Ga", "2a", 0.5516, 0, 0.6868], ["Ga", "2a", 0.6517, 0, 0.9706], ["Ga", "2a", 0.7518, 0, 0.2516], ["Ga", "2a", 0.8002, 0, 0.433], ["Ga", "2a", 0.9022, 0, 0.7199], ["Ga", "4b", 0.0238, 0.244, 0.8421], ["Ga", "4b", 0.0258, 0.2501, 0.3416], ["Ga", "4b", 0.2751, 0.2472, 0.5904], ["Ga", "4b", 0.2747, 0.2528, 0.093], ["O", "2a", 0.0791, 0, 0.7817], ["O", "2a", 0.0852, 0, 0.2834], ["O", "2a", 0.2159, 0, 0.1511], ["O", "2a", 0.2174, 0, 0.6434], ["O", "2a", 0.3359, 0, 0.0346], ["O", "2a", 0.3372, 0, 0.5315], ["O", "2a", 0.4664, 0, 0.3998], ["O", "2a", 0.4697, 0, 0.9034], ["O", "2a", 0.5843, 0, 0.2834], ["O", "2a", 0.586, 0, 0.7851], ["O", "2a", 0.7162, 0, 0.1538], ["O", "2a", 0.7208, 0, 0.6533], ["O", "2a", 0.8268, 0, 0.0335], ["O", "2a", 0.8352, 0, 0.5338], ["O", "2a", 0.9672, 0, 0.4013], ["O", "2a", 0.9674, 0, 0.8978], ["O", "4b", 0.0969, 0.2435, 0.5315], ["O", "4b", 0.102, 0.2707, 0.0325], ["O", "4b", 0.204, 0.2414, 0.4015], ["O", "4b", 0.2045, 0.2635, 0.904], ["O", "4b", 0.348, 0.2409, 0.2832], ["O", "4b", 0.351, 0.2681, 0.7807], ["O", "4b", 0.4534, 0.2419, 0.1516], ["O", "4b", 0.4552, 0.2638, 0.6536]], "relaxed_in": "r²SCAN", "starting_structure": "a calculated one from the Materials Project"}, "values": {"refractive_index_at_long_wavelengths": 1.82, "electronic_permittivity": 3.3, "refractive_index_at_589_nm": 1.84, "refractive_index_at_589_nm_by_polarisation": {"at 25° from a": 1.83, "along b": 1.85, "at 35° from c": 1.85}, "birefringence_at_long_wavelengths": 0.013, "birefringence_at_589_nm": 0.013, "abbe_number": 46, "onset_of_direct_absorption_at_1_per_μm_eV": 4.65, "onset_above_band_gap_eV": 0.19, "onset_of_direct_absorption_at_10_per_μm_eV": 5.56, "direct_absorption_at_589_nm_per_μm": 0, "efficiency_of_an_ideal_solar_cell_0.5_μm_thick_by_direct_absorption_percent": 0.0}, "measured": ["Measured on MgGa2O4 (spinel, Fd-3m): refractive index 2 (single crystal, at 300 nm, ellipsometry).", "Measured on MgGa2O4 (spinel, Fd-3m): refractive index 1.869 (single crystal, at 800 nm, ellipsometry).", "Measured on MgGa2O4 (spinel, Fd-3m): refractive index 1.88 (single crystal, at 600 nm, ellipsometry)."], "ground_state": {"method": "r²SCAN", "program": "dft", "energy_above_hull_meV_per_atom": 17, "magnetic_order": "none"}, "notes_on_the_results": {"notes": ["Every transition is moved up by 1.08 eV, which makes the least direct gap 4.46 eV, as in HSE06. That is also its band gap.", "The transition across r²SCAN's least direct gap, at Γ, is weak: its Kane energy 2|p|²/m is 0.03 eV, as a mean over polarisations. The first transition at that point whose mean Kane energy is 1 eV or more lies 0.07 eV higher.", "Some polarisation reaches 1 per μm at 4.55 eV, and at 4.72 eV all of them do, a spread of 0.17 eV. The first polarisation lies at 35° from a and the last at 41° from a, 76° apart.", "The onsets share the error of HSE06's gap. In our tests on crystals other than halides to which it gave 4 to 6 eV, HSE06 missed 14 measured band gaps by 0.4 eV on average, nearly always too narrow, and 28 edges of absorption by as much, either way.", "The remaining notes are on the crystal's structure and ground state.", "The crystal lies 17 meV per atom above another structure of this formula, one from OQMD in space group P4_122."]}, "run_times": {"this_property": ["HSE06 single point with band energies (56 atoms, 12 k-points, bands at 4 k-points): 94 s on 32 vCPUs (Intel Xeon).", "r²SCAN single point with independent-particle optics (56 atoms, 36 k-points, 377 bands, k·p interpolation between the k-points): 1.8 min on 16 vCPUs (AMD EPYC).", "r²SCAN single point with independent-particle optics (56 atoms, 36 k-points, 1 k-point for the optics, 79 empty bands): 73 s on 16 vCPUs (Intel Xeon).", "Together these used 98 vCPU-minutes."]}}